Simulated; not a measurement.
{"formula": "HfAgZn", "space_group": "P4/nmm", "property": "plasma frequency and Fermi velocity", "method": {"name": "r²SCAN", "program": "The DFT code and BoltzTraP2 26.3.1", "known_error": "In our tests on 28 metals, its plasma frequencies missed the measured ones by 13% in the median and were mostly too high, most of all in the magnets Fe and FeSn, at 1.7 and 2.6 times the measured."}, "notes": ["BoltzTraP2 interpolated the bands from 462 irreducible k-points. The sums over the Fermi surface are at 300 K, without spin–orbit coupling. The plasma frequency is Drude's, unscreened. All electrons are taken to have one mean free path λ, which isn't calculated. Correlations that make electrons heavier are left out."], "values": {"plasma_frequency_eV": 4.53, "rms_fermi_velocity_1e5_m_per_s": 5.63, "resistivity_times_mean_free_path_1e-16_ohm_m2": 14.0, "lowest_plasma_frequency_eV": 4.4, "highest_plasma_frequency_eV": 4.6, "resistivity_times_mean_free_path_along_best_axis_1e-16_ohm_m2": 13.3, "resistivity_times_mean_free_path_along_worst_axis_1e-16_ohm_m2": 15.7}, "structure": {"origin_choice": 2, "cell": {"a": 3.156, "c": 10.69}, "sites": [["Hf", "2c", 0.25, 0.25, 0.0992], ["Ag", "2c", 0.25, 0.25, 0.4146], ["Zn", "2c", 0.25, 0.25, 0.7228]], "relaxed_in": "r²SCAN", "starting_structure": "a calculated one from the Alexandria database"}, "ground_state": {"method": "r²SCAN", "program": "dft", "energy_above_hull_meV_per_atom": 76, "magnetic_order": "none"}, "notes_on_the_results": {"notes": ["The plasma frequency is 4.60 eV in the ab plane and 4.40 along c, with a root mean square of 4.53. On their own k-mesh, these sums have 0.44 states per eV and atom at the Fermi level.", "The resistivity times λ is 13.3 × 10⁻¹⁶ Ω m² in the ab plane and 15.7 along c, with a harmonic mean of 14.0."]}, "run_times": {"this_property": ["r²SCAN single point with band energies, 4 runs (6 atoms, 400 k-points): from 14 s (bands at 84 k-points) to 36 s (bands at 320 k-points) on 4 vCPUs (AMD EPYC), summing to 1.7 min.", "r²SCAN single point with band energies (6 atoms, 400 k-points, bands at 462 k-points): 13 s on 16 vCPUs (AMD EPYC).", "BoltzTraP2, band interpolation and Boltzmann transport, 3 runs (6 atoms, 5 bands): from 9 s (84 irreducible k-points) to 10 s (198 irreducible k-points) on 4 vCPUs (AMD EPYC), summing to 28 s.", "Together these used 12 vCPU-minutes."]}}